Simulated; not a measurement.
{"formula": "La3NiFeS7", "space_group": "P6_3", "property": "orbital make-up of the electronic states", "method": {"name": "r²SCAN, with Löwdin's projections of the states", "program": "our DFT code", "known_error": "In our tests on 61 crystals, our DFT code and VASP agreed within 0.05 eV on a centre and 1 point on a share nine times in ten, but another choice of orbitals often changes a share by 10 to 60% of itself, and typically moves a centre by 0.1 eV, or by 0.3 for an early metal's d and 0.7 for a metal's p."}, "notes": ["Our DFT code projects the states on free atoms' orbitals, made orthogonal by Löwdin's method, and our own script averages over energy, so counts and shares are approximate.", "A shell's centre is the mean energy of the middle 80% of its filled states, over all its element's atoms, and its marks are the means around their 10% and 90% points. Its count includes its share of the bonds, so a formally empty shell has one too.", "Energies are from the valence-band top, and states are counted down to −12 eV, or −17 for La 5d and S 3p. A shell may have gaps between its marks, so its centre is a mean and needn't be a level. Weight in a distant band can pull a mark far out, and the centre too.", "The shares of the highest filled and the lowest empty state are means over any states that are degenerate with them. Those within 0.3 eV can differ, since a flatter band nearby can outweigh that state.", "The rest of the states lies in shells that aren't named, such as most elements' outer s, or in no orbital, as between the atoms. Most metals' empty p shells aren't projected on, so their neighbours' counts and shares take in part of that weight.", "The d shell of La is wide enough to take in part of the neighbours' states, so its weight in the filled states can be too high.", "The f shell of La is empty in the free atom, so its count is mixed in from other states, and its weight in the filled states depends much on the projection.", "r²SCAN puts the empty f levels of La too low, so their share of the lowest empty states can be too high.", "The remaining notes are on the crystal's structure and ground state.", "r²SCAN can choose the wrong magnetic order, or give one to a crystal that really has none."], "caution": "The crystal's structure or ground state is in some doubt; see the notes after the results.", "values": {"filled_shells": {"La 5d": {"electrons_per_atom": 1.7, "centre_eV": null, "lower_mark_eV": null, "upper_mark_eV": -1.1}, "La 4f": {"electrons_per_atom": 0.2, "centre_eV": -1.6, "lower_mark_eV": -4.4, "upper_mark_eV": -0.3}, "Ni 3d": {"electrons_per_atom": 8.5, "centre_eV": -2.24, "lower_mark_eV": -4.1, "upper_mark_eV": -0.8}, "Fe 3d": {"electrons_per_atom": 6.2, "centre_eV": -3.77, "lower_mark_eV": -4.8, "upper_mark_eV": -1.0}, "S 3p": {"electrons_per_atom": 4.8, "centre_eV": -2.28, "lower_mark_eV": -4.3, "upper_mark_eV": -0.6}}, "shares_within_0.3_eV_of_the_valence_band_top_percent": {"S 3p": 72, "Ni 3d": 12, "Fe 3d": 6, "La 5d": 4, "La 4f": 3, "the rest": 3}, "shares_within_0.3_eV_of_the_conduction_band_bottom_percent": {"Fe 3d": 48, "Ni 3d": 19, "S 3p": 17, "La 5d": 8, "La 4f": 4, "the rest": 4}, "shares_of_the_highest_filled_state_percent": {"S 3p": 73, "Ni 3d": 11, "Fe 3d": 7, "La 4f": 3, "La 5d": 3, "the rest": 3}, "shares_of_the_lowest_empty_state_percent": {"Fe 3d": 65, "S 3p": 11, "Ni 3d": 10, "La 5d": 6, "La 4f": 4, "the rest": 5}}, "structure": {"cell": {"a": 10.166, "c": 6.031}, "sites": [["La", "6c", 0.145, 0.3739, 0], ["Ni", "2a", 0, 0, 0.2918], ["Fe", "2b", "1/3", "2/3", 0.4176], ["S", "2b", "1/3", "2/3", 0.787], ["S", "6c", 0.0877, 0.2238, 0.5509], ["S", "6c", 0.0979, 0.5778, 0.2798]], "relaxed_in": "r²SCAN", "starting_structure": "a calculated one from the Alexandria database"}, "ground_state": {"method": "r²SCAN", "program": "our DFT code", "energy_above_hull_meV_per_atom": 0, "magnetic_order": "antiferromagnetic"}, "notes_on_the_results": {"notes": ["Part of La 5d lies far down, among the s bands, which pull its lower mark down to −12.0 eV, and can pull its centre too, which comes out at −3.77 eV, so neither is given as a value.", "The remaining notes are on the crystal's structure and ground state.", "Without a U, the gap in r²SCAN of a compound with moments on an open d shell can be several times too narrow."]}, "run_times": {"this_property": ["Our DFT code, r²SCAN single point with density of states (24 atoms, 36 k-points, 441-point k-mesh for the density of states, spin-polarised): 3.5 min on 16 vCPUs (AMD EPYC)."]}}